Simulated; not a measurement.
{"formula": "Cs2MnSnTe4", "space_group": "Fddd", "property": "relaxed structure and formation energy", "method": {"name": "r²SCAN+rVV10", "program": "dft", "known_error": "On compounds with a large volume per atom in our tests, it missed measured formation enthalpies by 0.06 eV per atom and volumes by 1.7% on average. Its competing phases and elements may have used any of our builds. Put on one zero, their energies agreed within 0.13 meV per atom in nine of ten, but about one magnetic run in fifty ended in another state."}, "notes": ["A learned potential took the relaxation's first steps, and DFT finished it. No distortion of lower symmetry was looked for, except any that an order of spins or orbitals brings, so the crystal may be unstable against one.", "The values with spin–orbit coupling rest on a further run, with no atom moved and the spins started along c. All the others leave it out.", "The hull is built from a list of measured and predicted phases of these elements, in the same method. Most of those were relaxed by a learned potential and then loosely by DFT, which in a few left the potential's cell as it was.", "In our tests the cohesive energies of 22 transition metals missed by 0.4 eV per atom on average, and a compound carries its elements' errors in proportion.", "Our list of phases has no other structure of this formula, so none was compared.", "Its gap is called direct or indirect in the zone of the magnetic cell, which is twice as large as the crystal's primitive cell and folds its bands.", "Without a U, the gap in r²SCAN+rVV10 of a compound with moments on an open d shell can be several times too narrow.", "r²SCAN+rVV10 can choose the wrong magnetic order, or give one to a crystal that really has none."], "values": {"formation_energy_eV_per_atom": -0.825, "energy_above_hull_meV_per_atom": 4, "cohesive_energy_eV_per_atom": 3.14, "band_gap_eV": 1.16, "gap_is_direct": false, "least_direct_gap_eV": 1.18, "density_g_per_cm3": 4.81, "volume_Å3_per_atom": 41.02, "magnetic_order": "antiferromagnetic", "kind_of_order_is_decided_in_this_method": true, "net_moment_μB_per_formula_unit": 0.0, "formation_energy_with_spin_orbit_eV_per_atom": -0.821, "band_gap_with_spin_orbit_eV": 1.07, "dimensions_of_bonding": 3, "is_polar": false, "nearest_neighbours_Å": {"Sn–Te": 2.76, "Mn–Te": 2.77, "Cs–Te": 3.92}, "neighbours": {"Cs": "8 Te at 3.92 to 4.07 Å", "Mn": "4 Te at 2.77 Å and 2 Sn at 3.38 Å [MnTe₄ tetrahedron, angles 104 to 115°]", "Sn": "4 Te at 2.76 Å and 2 Mn at 3.38 Å [SnTe₄ tetrahedron, angles 105 to 114°]", "Te": "1 Sn at 2.76 Å, 1 Mn at 2.77 Å (Sn–Te–Mn 76°) and 4 Cs at 3.92 to 4.07 Å"}, "lowest_mixture_of_other_formulas": [{"formula": "Cs2SnTe4", "space_group": "Pnma", "share_of_atoms": 0.408, "formation_energy_eV_per_atom": -0.778, "structure_is_from": "the Materials Project"}, {"formula": "Cs2Mn3Te4", "space_group": "Ibam", "share_of_atoms": 0.375, "formation_energy_eV_per_atom": -0.953, "structure_is_from": "the Materials Project"}, {"formula": "Cs3SnTe3", "space_group": "C2/c", "share_of_atoms": 0.117, "formation_energy_eV_per_atom": -1.072, "structure_is_from": "the Materials Project"}, {"formula": "SnTe", "space_group": "Fm-3m", "share_of_atoms": 0.1, "formation_energy_eV_per_atom": -0.283, "structure_is_from": "the Materials Project"}], "energy_above_that_mixture_meV_per_atom": 4}, "measured": ["Measured at an unlisted temperature: a = 6.819 Å, b = 15.063 Å and c = 25.967 Å (Zimmermann and Dehnen, Zeitschrift für anorganische und allgemeine Chemie 629, 1553, 2003; COD 1537136). The relaxed volume is 1.6% smaller. In the measured cell, the relaxed fractional coordinates put every atom within 0.03 Å of its measured place.", "Measured: volume 41.67 Å³/atom (diffraction)."], "structure": {"origin_choice": 2, "cell": {"a": 6.768, "b": 14.936, "c": 25.973}, "sites": [["Cs", "16g", 0.125, 0.125, 0.4403], ["Mn", "8a", 0.125, 0.125, 0.125], ["Sn", "8b", 0.125, 0.125, 0.625], ["Te", "32h", 0.1241, 0.2751, 0.9363]], "relaxed_in": "r²SCAN+rVV10", "before_relaxation": {"source": "a measured one from the Crystallography Open Database", "space_group": "Fddd", "origin_choice": 2, "cell": {"a": 6.819, "b": 15.063, "c": 25.967}, "sites": [["Cs", "16g", 0.125, 0.125, 0.4411], ["Mn", "8a", 0.125, 0.125, 0.125], ["Sn", "8b", 0.125, 0.125, 0.625], ["Te", "32h", 0.1209, 0.2751, 0.9359]]}}, "notes_on_the_results": {"notes": ["Through its 4 Te, Mn shares edges with 2 Sn. Through its 4 Te, Sn shares edges with 2 Mn. That count leaves out Cs.", "The formation energy is relative to bcc Cs, antiferromagnetic δ-Mn (lower in r²SCAN+rVV10 than its usual form), grey Sn and trigonal Te.", "The relaxed crystal is itself among the listed phases, one from the Materials Project, and the Materials Project or the COD lists a sample in its space group."]}, "run_times": {"relaxation_and_ground_state": ["r²SCAN+rVV10 single point, 4 runs (16 atoms, spin-polarised): from 27 s (24 k-points, light settings) to 37 s (20 k-points, light settings) on 4 vCPUs (AMD EPYC), summing to 2.2 min.", "r²SCAN+rVV10 single point, 3 runs (32 atoms, spin-polarised, light settings): from 19 s (10 k-points) to 24 s (12 k-points) on 16 vCPUs (AMD EPYC), summing to 65 s.", "r²SCAN+rVV10 relaxation, 4 runs (spin-polarised): from 25 s (16 atoms, 81 k-points, 2 steps) to 2.0 min (32 atoms, 48 k-points, 4 steps) on 16 vCPUs (AMD EPYC), summing to 3.6 min.", "r²SCAN+rVV10 single point with band energies, 4 runs (32 atoms, spin-polarised): from 35 s (6 k-points, bands at 13 k-points) to 2.9 min (48 k-points, bands at 87 k-points) on 16 vCPUs (AMD EPYC), summing to 7.2 min.", "r²SCAN+rVV10+SOC single point with band energies (32 atoms, 6 k-points, bands at 13 k-points): 22 min on 16 vCPUs (AMD EPYC).", "Together these used 9.2 vCPU-hours."]}}